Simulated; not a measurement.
{"material": "amorphous Dy₀.₈Mg₀.₂O₁.₄ on InP", "family": "amorphous insulators on silicon, germanium and other cubic channels", "design": {"channel": "InP", "host": "Dy", "guest": "Mg", "share": 0.2, "nitrogen": 0}, "what": "one periodic stack of partly crystallised Dy₀.₈Mg₀.₂O₁.₄ and InP(001), with two interfaces", "formula": "Dy48In48Mg12O96P40", "method": "A stack is periodic, with two abrupt interfaces on InP(001), and has no native oxide, interlayer, hydrogen or fixed charge. Both of the channel's faces end in In. The insulator has just enough extra anions to take the electrons of the faces' cut bonds. The insulator was melted and quenched between the faces by the learned potential PET-MAD, with every mass set to 25 u, under restraints that keep the channel whole, its back bonds free of anions, the anions apart and the film unpolarised. Then r²SCAN relaxed it for up to about eight steps at one k-point, with the channel's inner planes held, and lined up the two sides by the potentials at their atoms. The insulator's edges are medians over 6 cells of the glass alone, which PET-MAD quenched and r²SCAN relaxed. They are from PBE0 with 1/ε∞ of exact exchange, in one snapshot of PET-MAD's zero-point and 300 K vibrations. The channel's edges are HSE06's at r²SCAN's lattice, with the valence edge raised as spin–orbit coupling raises r²SCAN's. The code is our DFT code, but for the channel's lattice and spin–orbit shift and the glass's ε∞, which are VASP's.", "check_against_measurements": {"summary": "This method failed its check, against internal photoemission from one group on 12 channels and photoemission from seven groups on silicon. Between channels, a change in the insulator's conduction edge over the channel's valence edge was 0.68 eV off (root mean square), where 0.5 was allowed and predicting no change gives 0.70. A change of insulator was 0.69 eV off for electrons, against 0.64, and 0.87 for holes, against 0.92. Without silica, both were about twice as far off as predicting no change. Against internal photoemission, the conduction edges of insulators other than silica lay 0.5 eV too low on silicon, on average, and 0.5 eV too high on germanium. Barriers for holes were 0.7 eV too high on average, and Al₂O₃'s and HfO₂'s on silicon 0.9 to 2.3 eV too high. Nine of the alloy channels weren't compared, SiGe among them. The channel's gap, which the barrier for electrons subtracts, is unchecked, as are the density, the permittivity and the bonds.", "properties": {}}, "known_limit": "Where our DFT code holds a lanthanide's 4f shell in the core, it uses pslibrary's PAW files with an added f projector. That projector was set by agreement with VASP, so a repeat in VASP isn't wholly independent.", "caveats": ["The potential feels no long-range field, and it sets where the ions near the interface end up, and so the interface's dipole. Melting eight pairs again in r²SCAN moved their mean barriers by up to 0.7 eV, and the standard errors leave that out.", "A stack has a gap if r²SCAN gives it over 0.3 eV at its one k-point. The others are averaged in, and the mean is unsound if they are the majority.", "The learned potential treated Dy as Y. DFT has Dy with its 4f shell in the core, so the edges leave out any 4f levels.", "By our own rule, a cell is partly crystallised if its cations' strongest Bragg peak is over half a perfect crystal's. Glassy ones have 0.15 to 0.4 of it, and some lie between.", "The hybrid's gaps of these glasses can miss those of real films by about 2 eV either way. Silica's is 9.9 eV against a measured 8.9 (Afanas'ev and Stesmans, 2000)."], "this_stack": {"electron_barrier_ev": 2.391, "hole_barrier_ev": 1.701, "r2scan_gap_at_one_k_point_ev": 1.546}, "mean_of_all_stacks": {"electron_barrier_ev": 2.198, "hole_barrier_ev": 1.894, "percent_with_a_gap": 100.0}, "partly_crystallised": true, "strongest_bragg_peak_of_the_cations": 0.513, "mean_atom_of_the_channel_faces": {"bonds_to_insulator_anions": 2.312, "bonds_to_insulator_cations": 0.062, "bonds_along_the_face": 0.0, "share_with_under_four_bonds": 0.062}, "largest_force_left_ev_angstrom": 0.473, "quench_ps": 14.1, "structure_from_learned_potential": {"lattice_angstrom": [[11.81, 0.0, 0.0], [0.0, 11.81, 0.0], [0.0, 0.0, 33.178]], "sites_fractional": [["In", 0.0044, 0.9771, 0.4514], ["In", 0.2816, 0.274, 0.4396], ["In", 0.9894, 0.4594, 0.4562], ["In", 0.2629, 0.7543, 0.4324], ["In", 0.4949, 0.9844, 0.435], ["In", 0.7609, 0.2498, 0.4502], ["In", 0.5198, 0.4915, 0.4626], ["In", 0.7719, 0.7637, 0.4474], ["P", 0.1245, 0.3746, 0.4024], ["P", 0.3809, 0.128, 0.3966], ["P", 0.1233, 0.8798, 0.3969], ["P", 0.3911, 0.6113, 0.4008], ["P", 0.6314, 0.378, 0.407], ["P", 0.8849, 0.1192, 0.4078], ["P", 0.6373, 0.868, 0.3981], ["P", 0.8843, 0.6143, 0.4082], ["In", 0.0011, 0.2477, 0.3573], ["In", 0.2505, 0.0029, 0.3539], ["In", 0.9966, 0.7446, 0.357], ["In", 0.2529, 0.5043, 0.3563], ["In", 0.5091, 0.2601, 0.3561], ["In", 0.7562, 0.0044, 0.3563], ["In", 0.4994, 0.7456, 0.3553], ["In", 0.7523, 0.5027, 0.3589], ["P", 0.125, 0.125, 0.3115], ["P", 0.375, 0.375, 0.3115], ["P", 0.125, 0.625, 0.3115], ["P", 0.375, 0.875, 0.3115], ["P", 0.625, 0.125, 0.3115], ["P", 0.875, 0.375, 0.3115], ["P", 0.625, 0.625, 0.3115], ["P", 0.875, 0.875, 0.3115], ["In", 0.0, 0.0, 0.267], ["In", 0.25, 0.25, 0.267], ["In", 0.0, 0.5, 0.267], ["In", 0.25, 0.75, 0.267], ["In", 0.5, 0.0, 0.267], ["In", 0.75, 0.25, 0.267], ["In", 0.5, 0.5, 0.267], ["In", 0.75, 0.75, 0.267], ["P", 0.125, 0.375, 0.2225], ["P", 0.375, 0.125, 0.2225], ["P", 0.125, 0.875, 0.2225], ["P", 0.375, 0.625, 0.2225], ["P", 0.625, 0.375, 0.2225], ["P", 0.875, 0.125, 0.2225], ["P", 0.625, 0.875, 0.2225], ["P", 0.875, 0.625, 0.2225], ["In", 0.0, 0.25, 0.178], ["In", 0.25, 0.0, 0.178], ["In", 0.0, 0.75, 0.178], ["In", 0.25, 0.5, 0.178], ["In", 0.5, 0.25, 0.178], ["In", 0.75, 0.0, 0.178], ["In", 0.5, 0.75, 0.178], ["In", 0.75, 0.5, 0.178], ["P", 0.125, 0.125, 0.1335], ["P", 0.375, 0.375, 0.1335], ["P", 0.125, 0.625, 0.1335], ["P", 0.375, 0.875, 0.1335], ["P", 0.625, 0.125, 0.1335], ["P", 0.875, 0.375, 0.1335], ["P", 0.625, 0.625, 0.1335], ["P", 0.875, 0.875, 0.1335], ["In", 0.9945, 0.0048, 0.0876], ["In", 0.2551, 0.2439, 0.0893], ["In", 0.9977, 0.5044, 0.0892], ["In", 0.2557, 0.7447, 0.0879], ["In", 0.5008, 0.0002, 0.0864], ["In", 0.7554, 0.2431, 0.0862], ["In", 0.5091, 0.4977, 0.0862], ["In", 0.7538, 0.7466, 0.0854], ["P", 0.1322, 0.3797, 0.0498], ["P", 0.3768, 0.1279, 0.0406], ["P", 0.1188, 0.8687, 0.0495], ["P", 0.3881, 0.6279, 0.0412], ["P", 0.6341, 0.3661, 0.04], ["P", 0.8878, 0.135, 0.038], ["P", 0.6254, 0.8739, 0.0412], ["P", 0.8887, 0.6262, 0.0397], ["In", 0.0446, 0.2783, 0.9907], ["In", 0.2351, 0.9941, 0.0026], ["In", 0.0225, 0.7516, 0.9898], ["In", 0.2479, 0.5012, 0.0008], ["In", 0.449, 0.3061, 0.9991], ["In", 0.7564, 0.0004, 0.9978], ["In", 0.4923, 0.7672, 0.9883], ["In", 0.7867, 0.4733, 0.9973], ["Mg", 0.9831, 0.12, 0.6797], ["O", 0.9034, 0.1909, 0.638], ["O", 0.4677, 0.1672, 0.5652], ["O", 0.5738, 0.7192, 0.6763], ["Dy", 0.5959, 0.0458, 0.7909], ["Dy", 0.0222, 0.7274, 0.7708], ["O", 0.4137, 0.6807, 0.7439], ["O", 0.2905, 0.6232, 0.5618], ["O", 0.2176, 0.1767, 0.8645], ["O", 0.6308, 0.1209, 0.6659], ["O", 0.1776, 0.8707, 0.6077], ["O", 0.9641, 0.2811, 0.8396], ["Dy", 0.5572, 0.2862, 0.8639], ["O", 0.166, 0.6787, 0.4769], ["O", 0.1552, 0.6296, 0.9727], ["O", 0.6838, 0.7747, 0.4998], ["O", 0.8888, 0.0017, 0.6991], ["O", 0.3168, 0.9212, 0.7218], ["Dy", 0.3467, 0.0382, 0.6014], ["O", 0.414, 0.4271, 0.8869], ["O", 0.4286, 0.1751, 0.9091], ["Dy", 0.7522, 0.5409, 0.8471], ["O", 0.1109, 0.9463, 0.5033], ["O", 0.746, 0.9501, 0.8118], ["Dy", 0.7558, 0.0215, 0.8787], ["O", 0.373, 0.3958, 0.4707], ["Dy", 0.0421, 0.5894, 0.6764], ["O", 0.9487, 0.6863, 0.9335], ["O", 0.831, 0.7849, 0.7362], ["O", 0.6444, 0.6515, 0.8861], ["Dy", 0.007, 0.0066, 0.9435], ["Dy", 0.2809, 0.5691, 0.8476], ["O", 0.1874, 0.4594, 0.681], ["O", 0.1617, 0.6796, 0.8871], ["Dy", 0.4589, 0.0434, 0.6991], ["O", 0.5919, 0.9366, 0.73], ["Dy", 0.1742, 0.0637, 0.7524], ["Mg", 0.8649, 0.8446, 0.6801], ["O", 0.002, 0.5553, 0.7426], ["O", 0.9828, 0.7159, 0.5493], ["O", 0.4068, 0.4268, 0.7192], ["O", 0.565, 0.4015, 0.8102], ["Dy", 0.3891, 0.7622, 0.684], ["O", 0.6739, 0.9633, 0.568], ["Dy", 0.7305, 0.35, 0.5402], ["O", 0.7074, 0.2403, 0.5923], ["Dy", 0.8108, 0.3441, 0.6435], ["Dy", 0.7608, 0.7427, 0.9365], ["O", 0.3791, 0.8938, 0.8918], ["O", 0.6868, 0.0666, 0.945], ["Mg", 0.718, 0.0165, 0.7004], ["Dy", 0.5332, 0.8069, 0.8628], ["Dy", 0.6101, 0.8206, 0.6205], ["O", 0.2338, 0.9827, 0.8077], ["Dy", 0.533, 0.5131, 0.6738], ["O", 0.125, 0.1249, 0.9735], ["O", 0.9111, 0.4767, 0.8816], ["Mg", 0.5987, 0.0872, 0.5358], ["Mg", 0.3297, 0.7703, 0.5885], ["O", 0.366, 0.873, 0.4611], ["Mg", 0.0882, 0.9805, 0.5693], ["Dy", 0.3224, 0.8228, 0.7849], ["O", 0.4186, 0.6636, 0.9406], ["O", 0.0012, 0.1169, 0.7818], ["O", 0.4071, 0.3919, 0.6349], ["Dy", 0.8168, 0.4952, 0.7338], ["Dy", 0.2723, 0.7817, 0.9296], ["O", 0.8533, 0.3751, 0.4833], ["Mg", 0.7692, 0.5807, 0.6159], ["Mg", 0.6657, 0.2359, 0.7133], ["O", 0.3788, 0.6344, 0.6365], ["O", 0.7382, 0.9158, 0.6524], ["O", 0.5965, 0.8364, 0.9412], ["Dy", 0.817, 0.8322, 0.5475], ["Mg", 0.0569, 0.7785, 0.5023], ["O", 0.2786, 0.1978, 0.4954], ["O", 0.4194, 0.6854, 0.8323], ["O", 0.9163, 0.1247, 0.9013], ["O", 0.1349, 0.8763, 0.9603], ["O", 0.3321, 0.4726, 0.7939], ["Dy", 0.1395, 0.881, 0.682], ["O", 0.5245, 0.1788, 0.7394], ["Mg", 0.7981, 0.7919, 0.8221], ["Dy", 0.839, 0.2437, 0.7889], ["O", 0.1528, 0.4452, 0.8695], ["O", 0.4553, 0.6213, 0.4989], ["Dy", 0.2707, 0.544, 0.5048], ["Dy", 0.5082, 0.0094, 0.9344], ["O", 0.0704, 0.8927, 0.7423], ["Dy", 0.7882, 0.0595, 0.6121], ["Dy", 0.8934, 0.9699, 0.7651], ["Dy", 0.2785, 0.3077, 0.9043], ["O", 0.9079, 0.3716, 0.9619], ["O", 0.3186, 0.3987, 0.5526], ["O", 0.9274, 0.9583, 0.58], ["O", 0.576, 0.9975, 0.8726], ["Dy", 0.3592, 0.0481, 0.852], ["O", 0.9148, 0.6441, 0.8267], ["O", 0.6806, 0.4047, 0.8926], ["O", 0.5056, 0.0091, 0.4955], ["O", 0.0628, 0.952, 0.8852], ["O", 0.2005, 0.7026, 0.6999], ["O", 0.8749, 0.8873, 0.9705], ["O", 0.0918, 0.6051, 0.6132], ["Dy", 0.5025, 0.8111, 0.5134], ["O", 0.5631, 0.417, 0.5237], ["O", 0.1682, 0.3874, 0.9539], ["O", 0.6396, 0.5601, 0.733], ["O", 0.4667, 0.1732, 0.8205], ["O", 0.8399, 0.4552, 0.582], ["O", 0.6368, 0.3542, 0.6708], ["O", 0.1057, 0.3852, 0.5923], ["O", 0.3856, 0.1565, 0.6521], ["O", 0.7295, 0.1969, 0.8465], ["Dy", 0.5479, 0.5351, 0.9222], ["Dy", 0.1759, 0.2839, 0.5472], ["O", 0.82, 0.3172, 0.7206], ["Dy", 0.0623, 0.5313, 0.9228], ["O", 0.6839, 0.5827, 0.9651], ["O", 0.693, 0.1955, 0.5035], ["O", 0.3597, 0.9072, 0.5518], ["Dy", 0.8484, 0.3029, 0.8952], ["O", 0.9109, 0.8447, 0.4765], ["O", 0.8604, 0.5232, 0.6652], ["O", 0.958, 0.8551, 0.813], ["Dy", 0.0011, 0.7834, 0.8733], ["Dy", 0.4864, 0.5571, 0.5692], ["Mg", 0.4287, 0.2994, 0.5248], ["O", 0.0944, 0.4467, 0.5081], ["O", 0.8302, 0.4314, 0.7973], ["O", 0.8106, 0.8347, 0.8814], ["O", 0.6159, 0.5222, 0.6124], ["O", 0.7622, 0.7314, 0.5963], ["O", 0.2804, 0.2156, 0.7415], ["O", 0.4667, 0.9134, 0.8082], ["Dy", 0.421, 0.3016, 0.7743], ["Dy", 0.0043, 0.4611, 0.826], ["O", 0.5035, 0.7389, 0.5723], ["O", 0.1349, 0.0713, 0.6858], ["O", 0.6631, 0.6921, 0.8044], ["Dy", 0.253, 0.5011, 0.6145], ["Dy", 0.6487, 0.7555, 0.7372], ["Dy", 0.5145, 0.5665, 0.7877], ["Dy", 0.5381, 0.2502, 0.6258], ["Dy", 0.2978, 0.3065, 0.6839], ["Dy", 0.2938, 0.0113, 0.5051], ["O", 0.9968, 0.7724, 0.6602], ["O", 0.746, 0.114, 0.7526], ["O", 0.4324, 0.9082, 0.6415], ["O", 0.1906, 0.6685, 0.7935], ["Dy", 0.2627, 0.5546, 0.7388], ["O", 0.3753, 0.9053, 0.9757], ["Mg", 0.0457, 0.7623, 0.6034], ["Dy", 0.0574, 0.1094, 0.8485], ["Dy", 0.0046, 0.5203, 0.5648], ["O", 0.1996, 0.1027, 0.5661]]}, "structure_after_r2scan": {"lattice_angstrom": [[11.81, 0.0, 0.0], [0.0, 11.81, 0.0], [0.0, 0.0, 33.178]], "sites_fractional": [["In", 0.9968, 0.9761, 0.4516], ["In", 0.2748, 0.2742, 0.4401], ["In", 0.9802, 0.4601, 0.4566], ["In", 0.2543, 0.7542, 0.4334], ["In", 0.4856, 0.9833, 0.4363], ["In", 0.7538, 0.2511, 0.4517], ["In", 0.507, 0.4953, 0.4624], ["In", 0.7627, 0.766, 0.4484], ["P", 0.1179, 0.3759, 0.403], ["P", 0.3765, 0.1287, 0.397], ["P", 0.1178, 0.881, 0.397], ["P", 0.3864, 0.6134, 0.4016], ["P", 0.6253, 0.3793, 0.4081], ["P", 0.88, 0.1208, 0.4087], ["P", 0.631, 0.8702, 0.3988], ["P", 0.878, 0.6156, 0.4093], ["In", 0.9991, 0.2464, 0.3576], ["In", 0.2487, 0.0014, 0.3541], ["In", 0.9938, 0.7423, 0.3576], ["In", 0.2507, 0.5022, 0.3569], ["In", 0.5076, 0.2586, 0.3565], ["In", 0.7542, 0.0034, 0.3569], ["In", 0.4975, 0.7447, 0.3556], ["In", 0.7501, 0.5009, 0.3596], ["P", 0.125, 0.125, 0.3115], ["P", 0.375, 0.375, 0.3115], ["P", 0.125, 0.625, 0.3115], ["P", 0.375, 0.875, 0.3115], ["P", 0.625, 0.125, 0.3115], ["P", 0.875, 0.375, 0.3115], ["P", 0.625, 0.625, 0.3115], ["P", 0.875, 0.875, 0.3115], ["In", 0.0, 0.0, 0.267], ["In", 0.25, 0.25, 0.267], ["In", 0.0, 0.5, 0.267], ["In", 0.25, 0.75, 0.267], ["In", 0.5, 0.0, 0.267], ["In", 0.75, 0.25, 0.267], ["In", 0.5, 0.5, 0.267], ["In", 0.75, 0.75, 0.267], ["P", 0.125, 0.375, 0.2225], ["P", 0.375, 0.125, 0.2225], ["P", 0.125, 0.875, 0.2225], ["P", 0.375, 0.625, 0.2225], ["P", 0.625, 0.375, 0.2225], ["P", 0.875, 0.125, 0.2225], ["P", 0.625, 0.875, 0.2225], ["P", 0.875, 0.625, 0.2225], ["In", 0.0, 0.25, 0.178], ["In", 0.25, 0.0, 0.178], ["In", 0.0, 0.75, 0.178], ["In", 0.25, 0.5, 0.178], ["In", 0.5, 0.25, 0.178], ["In", 0.75, 0.0, 0.178], ["In", 0.5, 0.75, 0.178], ["In", 0.75, 0.5, 0.178], ["P", 0.125, 0.125, 0.1335], ["P", 0.375, 0.375, 0.1335], ["P", 0.125, 0.625, 0.1335], ["P", 0.375, 0.875, 0.1335], ["P", 0.625, 0.125, 0.1335], ["P", 0.875, 0.375, 0.1335], ["P", 0.625, 0.625, 0.1335], ["P", 0.875, 0.875, 0.1335], ["In", 0.9918, 0.0077, 0.0878], ["In", 0.2547, 0.247, 0.0891], ["In", 0.9932, 0.5078, 0.0897], ["In", 0.2518, 0.7482, 0.0883], ["In", 0.4996, 0.999, 0.0875], ["In", 0.7521, 0.2457, 0.0856], ["In", 0.5031, 0.4971, 0.0854], ["In", 0.7509, 0.7482, 0.086], ["P", 0.1253, 0.3804, 0.0507], ["P", 0.3716, 0.1224, 0.0412], ["P", 0.112, 0.8688, 0.0494], ["P", 0.3811, 0.6272, 0.0408], ["P", 0.6271, 0.3661, 0.0351], ["P", 0.8845, 0.1383, 0.0379], ["P", 0.6193, 0.8706, 0.0421], ["P", 0.8835, 0.6283, 0.0396], ["In", 0.0381, 0.2847, 0.9908], ["In", 0.2227, 0.996, 0.0018], ["In", 0.0095, 0.7615, 0.989], ["In", 0.2255, 0.5168, 0.0038], ["In", 0.5018, 0.232, 0.9917], ["In", 0.7454, 0.0041, 0.0007], ["In", 0.4819, 0.7668, 0.989], ["In", 0.7829, 0.4811, 0.9949], ["Mg", 0.9675, 0.1261, 0.6792], ["O", 0.8838, 0.1967, 0.6389], ["O", 0.4534, 0.1689, 0.5665], ["O", 0.5565, 0.725, 0.6766], ["Dy", 0.5804, 0.0566, 0.7906], ["Dy", 0.0046, 0.736, 0.7702], ["O", 0.3961, 0.6882, 0.7437], ["O", 0.2727, 0.6253, 0.562], ["O", 0.2122, 0.1758, 0.8705], ["O", 0.6128, 0.1286, 0.6672], ["O", 0.1619, 0.8723, 0.6081], ["O", 0.9576, 0.2913, 0.8391], ["Dy", 0.5524, 0.303, 0.8619], ["O", 0.1537, 0.679, 0.4772], ["O", 0.1423, 0.6414, 0.9722], ["O", 0.6728, 0.7766, 0.5008], ["O", 0.8742, 0.008, 0.6993], ["O", 0.3, 0.9288, 0.7221], ["Dy", 0.3342, 0.0457, 0.6018], ["O", 0.4165, 0.421, 0.8906], ["O", 0.4266, 0.2006, 0.9366], ["Dy", 0.7433, 0.552, 0.8463], ["O", 0.1017, 0.9465, 0.5041], ["O", 0.7299, 0.962, 0.8135], ["Dy", 0.7409, 0.0313, 0.8777], ["O", 0.3609, 0.4, 0.4709], ["Dy", 0.0265, 0.5947, 0.6775], ["O", 0.9347, 0.6933, 0.9333], ["O", 0.8156, 0.7934, 0.7369], ["O", 0.6325, 0.6619, 0.8853], ["Dy", 0.993, 0.0168, 0.9432], ["Dy", 0.2594, 0.5873, 0.845], ["O", 0.1738, 0.467, 0.6818], ["O", 0.1444, 0.6877, 0.887], ["Dy", 0.4448, 0.0491, 0.6988], ["O", 0.5773, 0.9448, 0.7313], ["Dy", 0.1561, 0.0721, 0.7511], ["Mg", 0.8494, 0.8513, 0.6801], ["O", 0.987, 0.559, 0.7445], ["O", 0.9685, 0.7184, 0.5499], ["O", 0.3916, 0.434, 0.7205], ["O", 0.5511, 0.41, 0.8097], ["Dy", 0.374, 0.7691, 0.6832], ["O", 0.6594, 0.965, 0.5686], ["Dy", 0.7166, 0.3547, 0.5405], ["O", 0.6913, 0.247, 0.5932], ["Dy", 0.7924, 0.3502, 0.6434], ["Dy", 0.749, 0.7516, 0.9361], ["O", 0.3656, 0.8986, 0.8915], ["O", 0.6563, 0.082, 0.9538], ["Mg", 0.7029, 0.0239, 0.7006], ["Dy", 0.5224, 0.8124, 0.8596], ["Dy", 0.5945, 0.826, 0.6203], ["O", 0.2162, 0.9912, 0.8072], ["Dy", 0.5169, 0.52, 0.6741], ["O", 0.1148, 0.131, 0.9733], ["O", 0.9035, 0.489, 0.8798], ["Mg", 0.5851, 0.0896, 0.5363], ["Mg", 0.3123, 0.7725, 0.5881], ["O", 0.3565, 0.8724, 0.4628], ["Mg", 0.075, 0.983, 0.569], ["Dy", 0.3049, 0.8314, 0.7822], ["O", 0.4063, 0.6662, 0.9406], ["O", 0.9874, 0.124, 0.7822], ["O", 0.3932, 0.4005, 0.636], ["Dy", 0.801, 0.5006, 0.7337], ["Dy", 0.2595, 0.7849, 0.93], ["O", 0.8445, 0.377, 0.4851], ["Mg", 0.7545, 0.5856, 0.6158], ["Mg", 0.6481, 0.2429, 0.7144], ["O", 0.3591, 0.6411, 0.6372], ["O", 0.7218, 0.9227, 0.6529], ["O", 0.5845, 0.8416, 0.9423], ["Dy", 0.8043, 0.8365, 0.548], ["Mg", 0.0448, 0.7791, 0.5029], ["O", 0.2764, 0.201, 0.4967], ["O", 0.4052, 0.693, 0.8322], ["O", 0.9012, 0.1338, 0.9008], ["O", 0.1207, 0.8847, 0.9584], ["O", 0.3178, 0.4821, 0.7946], ["Dy", 0.1238, 0.8862, 0.6818], ["O", 0.5058, 0.1857, 0.7414], ["Mg", 0.7827, 0.8026, 0.8218], ["Dy", 0.8292, 0.2509, 0.7884], ["O", 0.146, 0.4516, 0.8708], ["O", 0.4424, 0.6232, 0.5004], ["Dy", 0.2581, 0.545, 0.5049], ["Dy", 0.4899, 0.0027, 0.9354], ["O", 0.0546, 0.9007, 0.7425], ["Dy", 0.7725, 0.0645, 0.612], ["Dy", 0.8781, 0.9787, 0.7653], ["Dy", 0.2651, 0.323, 0.9054], ["O", 0.9092, 0.3842, 0.959], ["O", 0.3065, 0.4018, 0.5533], ["O", 0.9124, 0.9661, 0.5802], ["O", 0.5583, 0.012, 0.8742], ["Dy", 0.3424, 0.0457, 0.8497], ["O", 0.8984, 0.654, 0.8256], ["O", 0.6767, 0.4173, 0.8913], ["O", 0.4933, 0.0098, 0.4967], ["O", 0.0444, 0.9619, 0.8843], ["O", 0.1826, 0.7103, 0.7017], ["O", 0.8603, 0.8971, 0.9692], ["O", 0.0735, 0.6057, 0.6143], ["Dy", 0.4913, 0.8122, 0.5143], ["O", 0.5495, 0.4195, 0.5243], ["O", 0.1675, 0.4009, 0.9556], ["O", 0.6244, 0.5683, 0.734], ["O", 0.4489, 0.1833, 0.8242], ["O", 0.8267, 0.4588, 0.583], ["O", 0.6204, 0.3616, 0.672], ["O", 0.0938, 0.3876, 0.5921], ["O", 0.3706, 0.1652, 0.653], ["O", 0.7204, 0.2069, 0.8458], ["Dy", 0.5398, 0.545, 0.9214], ["Dy", 0.164, 0.2869, 0.5466], ["O", 0.8036, 0.3233, 0.7221], ["Dy", 0.0498, 0.5386, 0.9227], ["O", 0.6749, 0.5899, 0.9646], ["O", 0.6831, 0.1976, 0.5049], ["O", 0.3488, 0.9115, 0.5534], ["Dy", 0.8418, 0.3141, 0.8933], ["O", 0.9001, 0.8473, 0.4776], ["O", 0.8445, 0.5289, 0.6664], ["O", 0.9421, 0.8634, 0.8128], ["Dy", 0.9857, 0.7926, 0.8732], ["Dy", 0.4703, 0.5576, 0.5693], ["Mg", 0.4148, 0.3012, 0.5246], ["O", 0.0838, 0.446, 0.5088], ["O", 0.8186, 0.4385, 0.798], ["O", 0.7955, 0.8451, 0.8814], ["O", 0.6009, 0.5261, 0.6128], ["O", 0.7478, 0.7371, 0.5971], ["O", 0.2589, 0.2279, 0.7434], ["O", 0.4485, 0.9223, 0.8079], ["Dy", 0.401, 0.3087, 0.7758], ["Dy", 0.9924, 0.4719, 0.8238], ["O", 0.4872, 0.7401, 0.5733], ["O", 0.1194, 0.0769, 0.6854], ["O", 0.6423, 0.7078, 0.8047], ["Dy", 0.2374, 0.5047, 0.6145], ["Dy", 0.6336, 0.7635, 0.7371], ["Dy", 0.4979, 0.5749, 0.7869], ["Dy", 0.5221, 0.2577, 0.6263], ["Dy", 0.2847, 0.3147, 0.685], ["Dy", 0.2849, 0.0131, 0.5059], ["O", 0.9814, 0.7771, 0.6611], ["O", 0.7312, 0.1212, 0.753], ["O", 0.421, 0.918, 0.6433], ["O", 0.1742, 0.6777, 0.7938], ["Dy", 0.2468, 0.5614, 0.7384], ["O", 0.3614, 0.902, 0.9758], ["Mg", 0.031, 0.7635, 0.604], ["Dy", 0.0488, 0.1179, 0.8489], ["Dy", 0.9913, 0.5212, 0.5646], ["O", 0.187, 0.1053, 0.5658]]}, "definitions": "The barrier for holes is the channel's valence edge less the insulator's, and that for electrons is the insulator's conduction edge less the channel's. By our own rule, the glass's valence edge passes over one filled level for every 20 anions, which in oxides usually puts it 0.2 to 0.7 eV under the highest, and with nitrogen can put it further. Its conduction edge passes over up to as many empty levels that are spread over fewer than ten atoms.", "run_times": ["r²SCAN and HSE06 on the channel's crystal in our DFT code (8 atoms): 28 s on 16 vCPUs (AMD EPYC).", "melt, quench and vibrations of the glass with PET-MAD, 6 runs (96 atoms): 2,315 to 2,962 s each on 4 vCPUs (AMD EPYC).", "r²SCAN relaxation of the glass in our DFT code, 6 runs (96 atoms): 80 to 726 s each on 16 vCPUs (AMD EPYC, Intel Xeon).", "levels of the glass in our DFT code, once with HSE06 and twice with dielectric-dependent PBE0, 6 runs (96 atoms): 178 to 301 s each on 16 vCPUs (AMD EPYC, Intel Xeon).", "melt and quench of the insulator on the channel with PET-MAD, 10 runs (244 atoms): 719 to 1,445 s each on 16 vCPUs (AMD EPYC, Intel Xeon).", "r²SCAN relaxation of the stack in our DFT code, 10 runs (244 atoms): 234 to 783 s each on 16 vCPUs (AMD EPYC, Intel Xeon)."]}